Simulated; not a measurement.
{"formula": "Cu2MgSnSe4", "space_group": "Pmn2_1", "property": "band gap", "method": {"name": "HSE06, without phonons or spin–orbit coupling, but for the values that name the coupling", "program": "dft", "known_error": "In our tests on 80 compounds of Cu or Ag, HSE06 missed the measured gap by 0.35 eV on average, and was usually too narrow."}, "notes": ["The change that spin–orbit coupling makes to the gap is from HSE06 made self-consistent with it."], "structure": {"cell": {"a": 8.169, "b": 7.024, "c": 6.703}, "sites": [["Cu", "4b", 0.2501, 0.1702, 0], ["Mg", "2a", 0, 0.3342, 0.4959], ["Sn", "2a", 0, 0.6694, 0.9969], ["Se", "2a", 0, 0.3198, 0.8822], ["Se", "2a", 0, 0.6851, 0.3819], ["Se", "4b", 0.2504, 0.1495, 0.3599]], "relaxed_in": "r²SCAN", "starting_structure": "a calculated one from the Open Quantum Materials Database"}, "values": {"band_gap_eV": 1.02, "gap_type": "direct", "valence_top_at": "Γ", "conduction_bottom_at": "Γ", "least_direct_gap_eV": 1.02, "band_gap_with_spin_orbit_eV": 0.97, "least_direct_gap_with_spin_orbit_eV": 0.97}, "ground_state": {"method": "r²SCAN", "program": "dft", "energy_above_hull_meV_per_atom": 25, "band_gap_eV": 0.29, "band_gap_with_spin_orbit_eV": 0.27, "magnetic_order": "none"}, "notes_on_the_results": {"notes": ["The coupling changes the ground state's gap by at most a third, and on average narrows its direct gaps by under a third of the least one, so the bands are taken not to be inverted by it."]}, "run_times": {"this_property": ["HSE06 single point with band energies, 3 runs (16 atoms): from 27 s (12 k-points, bands at 4 k-points) to 65 s (54 k-points, bands at 5 k-points) on 16 vCPUs (AMD EPYC), summing to 2.2 min.", "HSE06+SOC single point (16 atoms, 3×3×3 k-mesh): 2.1 min on 32 vCPUs (AMD EPYC).", "HSE06+SOC single point with band energies (16 atoms, 3×3×3 k-mesh, bands at 7 k-points): 4.9 min on 32 vCPUs (AMD EPYC).", "Together these used 4.3 vCPU-hours."]}}